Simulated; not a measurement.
{"formula": "Cs2PbV3F12", "space_group": "C2/m", "property": "magnetic ground state among collinear orders", "method": {"name": "r²SCAN+U (U = 1 eV on V)", "program": "dft", "known_error": "On oxides and halides with a U in our tests, it told rightly whether a magnet has a net moment or is an antiferromagnet in 158 of 184, missed measured ordered moments by 0.3 μB on average, and gave an order to 10 of 11 that really have none. Its competing phases and elements may have used any of our builds. Put on one zero, their energies agreed within 0.13 meV per atom in nine of ten, but about one magnetic run in fifty ended in another state."}, "notes": ["The moments are spins alone, and a site's is that within a sphere whose radius is about 0.4 of its atom's shortest bond.", "A label such as V2 counts that element's sites, in the structure's order.", "The values with spin–orbit coupling rest on a further run, with no atom moved and the spins started along c. All the others leave it out.", "In our tests on five chlorides and bromides, the gap in r²SCAN with a U was up to 1.5 eV too narrow. We have tested no fluoride, whose gap may be several eV too narrow.", "With a U, an order of the d orbitals can distort a crystal far more than it really does."], "caution": "Some of these results are doubtful; see the notes after them.", "structure": {"cell": {"a": 12.892, "b": 7.53, "c": 7.747, "beta": 126.3}, "sites": [["Cs", "4i", 0.3963, 0, 0.6374], ["Pb", "2a", 0, 0, 0], ["V", "2c", 0, 0, 0.5], ["V", "4e", 0.25, 0.25, 0], ["F", "4i", 0.1037, 0, 0.3799], ["F", "4i", 0.2498, 0, 0.0884], ["F", "8j", 0.1143, 0.2004, 0.7024], ["F", "8j", 0.1207, 0.2883, 0.0454]], "relaxed_in": "r²SCAN+U (U = 1 eV on V)", "starting_structure": "a calculated one from the Alexandria database"}, "values": {"magnetic_order": "ferromagnetic", "kind_of_order_is_decided_in_this_method": false, "net_moment_μB_per_formula_unit": 7.0, "magnetisation_T": 0.27, "site_moments_μB": {"V2": 1.62, "V1": 2.1, "F2": 0.03}, "with_spin_orbit": {"sizes_of_spin_moments_μB": {"V": {"from": 1.62, "to": 2.1}}, "net_spin_moment_μB_per_formula_unit": 7.0}, "without_it_on_the_same_k_points": {"sizes_of_spin_moments_μB": {"V": {"from": 1.62, "to": 2.1}}, "net_spin_moment_μB_per_formula_unit": 7.0}, "list_of_orders": [{"order": "spins opposed in none of the V1–V2 pairs at 3.76 Å, none of the V2–V2 pairs at 3.77 Å and all at 6.45 Å", "energy_meV_per_magnetic_atom": 0.0}, {"order": "parallel spins", "energy_meV_per_magnetic_atom": 0}, {"order": "spins opposed in 1/4 of the V1–V2 pairs at 3.76 Å, half of the V2–V2 pairs at 3.77 Å and half at 6.45 Å", "energy_meV_per_magnetic_atom": 8.7}, {"order": "spins opposed in all of the V1–V2 pairs at 3.76 Å, none of the V2–V2 pairs at 3.77 Å and none at 6.45 Å", "energy_meV_per_magnetic_atom": 61}]}, "ground_state": {"method": "r²SCAN+U", "program": "dft", "energy_above_hull_meV_per_atom": 5}, "notes_on_the_results": {"notes": ["By their coarse meshes of k-points, the list's energies can be several meV off.", "The crystal's relaxation moved far from the starting structure.", "The crystal's relaxation began in space group R-3m with 18 atoms in the primitive cell, and didn't keep that symmetry.", "The magnetic order is undecided, since the lowest states are too close to rank with confidence. One of them has opposed spins and no net moment, and the values are for another. The pairs that F bridges at over 140° are V–F–V at 3.76 Å (142°).", "This is the lowest state found from 12 collinear starts. The list's distances and energies, per V, are from rougher runs with fewer k-points, on the structure relaxed from parallel spins. With the full k-points, and relaxed only where that promised a gain, the best other state lies within 0.1 meV per V of it. The list leaves out further states, from +17.8 up.", "The electrons with a U may settle in several states, and this is the lowest that a search found in this cell. The orbitals with a U have less symmetry than the starting structure, and the atoms were free to follow."]}}